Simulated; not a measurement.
{"defect": "one of the stack's own Si–Si bonds", "passivant": "NH", "place": "1.6 Å into the Si₀.₇₅Ge₀.₂₅ from interface 1, strained Si₀.₇₅Ge₀.₂₅(001) under SiO₂", "stack": "SiO₂ on strained Si₀.₇₅Ge₀.₂₅(001)", "series": ["the passivants of one bond (at Si89–Si104, one of the stack's own Si–Si bonds) in a stack of SiO₂ on strained Si₀.₇₅Ge₀.₂₅(001), by the passivant"], "model": "The clean cell has 208 atoms and is 10.9 × 10.9 Å in the plane. It repeats 18 Å of Si₀.₇₅Ge₀.₂₅ and 12 Å of amorphous SiO₂, with no vacuum. In the plane the Si₀.₇₅Ge₀.₂₅ has r²SCAN's lattice constant of Si (a = 5.444 Å). The alloy is ordered, but its atoms that bond to the film's anions are all Si, and so are those that bear H. Its band edges are those of a 16-atom cell of another order, which in r²SCAN lay within 0.06 eV (about 10% of the gap) of the mean of six random 64-atom ones. The film is one small, fully bonded network of about 2.2 g/cm³, which stands in for the glass. The channel's atoms with one, two and three bonds to O number 2, 5 and 2 at interface 1, and 2, 5 and 0 at interface 2. The cell has the bonds of a model of SiO₂ on Si(001). That is one of 48 networks that were annealed by switching bonds under a model of springs, with six H atoms on chosen sorts of site. The learned potential PET-MAD relaxed the lowest, and r²SCAN chose among eight for a low energy, a clean gap, a small field in the channel and a usual density. The cell was aged until 47 anneals and pushes with PET-MAD proposed nothing that r²SCAN put 0.01 eV lower. r²SCAN then relaxed its atoms and its period. A real interface has many local structures, and this is only one. The disorder of so small a cell leaves a built-in field of about 0.5 V/nm in the film, in HSE06, which shifts its levels with depth. The alloy's order has two planes of pure Si and two of half Ge in turn, which a trend with depth will follow. The three planes beside interface 2 have no Ge.", "method": "Plane-wave PAW DFT in our DFT code, with waves that fade out about a cutoff of 510 eV and end at 561, the one k-point (¼, ¼, ¼) and 0.01 eV of Gaussian smearing. The meta-GGA r²SCAN and the screened hybrid HSE06 each relaxed all the atoms, at a fixed lattice. The learned potential PET-MAD, which knows no charge, relaxed 44 starts of the bare defect and 56 with the passivant, and proposed their forms. Rough neutral single points, and then the relaxed states' orbitals, suggested which charges could be stable with the Fermi level between about -1.6 and 2.5 eV on HSE06's scale below. No charge past ±4 was tried, nor past ±2 in a cell that differs from the clean one only by an O atom or an added H. r²SCAN relaxed the likeliest forms, and any that were built by rule, with the charge +2, +1 or 0 when bare and 0 with the passivant. In each charge that the bare defect or the passivated one held, it also relaxed any new form among the lowest two that another learned potential found from those forms and 32 or more distortions. For the bare and the passivated defect that search had two rounds, whose starts and forms are counted together, repeats included. The second had more and other distortions, and handed up to twice as many forms to r²SCAN. HSE06 relaxed the lowest of them, and further starts. Each charge's lowest state was then solved again with a free spin and a search for lower electronic states. A charge counts only if it stays at the defect, and its periodic images are removed by this study's own solution of Komsa and Pasquarello's model for layered dielectrics. The single points are only of the charges that HSE06 holds. So small a cell can't show a shallow level. A layer's band edges are calculated apart, in the same functional on a k-mesh, and lined up by the potential at its inner atoms. They are the bulk material's, and lack a thin layer's confinement, though a monolayer's are those of the lone sheet. A crystal's have r²SCAN's shift from spin–orbit coupling, which nothing else has, and a glass's lie in the tails of its bands. No energy has vibrations or temperature.", "known_errors": "Against 10 measured activation energies of H₂'s reaction with dangling bonds and of the H's loss, with zero-point terms, HSE06 was 0.35 eV off on average (16% of their size). That missed our marks, but beat predicting no change between like cases. The others' mean misses were: HISS 0.36 eV (17%), r²SCAN 0.39 eV (18%). At the Si and Ge of a channel, its barriers counted from H₂ in the gas were on average 0.33 eV too low (21%), and its energies to free an H atom 0.48 eV too high (18%). Some of the measured barriers count from H₂ dissolved in the oxide, which could move that first error by 0.1 eV (6%) either way. Those are all in Si, SiGe, SiC or SiO₂, and no other material's, passivant's or step's energy was checked. r²SCAN's anharmonic X–H stretches were on average 2.6% from 12 measured ones, some of them on free surfaces. That failed our check, as it did no better between like cases than predicting no change. Against 10 measured levels of dangling bonds at Si and SiC under SiO₂, HSE06 was 0.58 eV off on average (28% of the gap). That failed our check, as it did no better between like cases than predicting no change. On Si its +1/0 levels were on average 0.31 eV too low (28%), and its 0/−1 levels 0.13 eV too high (12%). On SiC those of a C adatom over a second-layer C, which may not be the measured centre, were 2.01 eV too high (62%). Against 46 measured levels of main-group defects in bulk crystals, placed in the middle of such stacks' channels, HSE06 gave a value for 43, and was 0.13 eV off on average (7% of the gap). That missed our marks, but beat predicting no change between like cases. Against 24 measured levels of transition metals placed likewise, HSE06 was 0.18 eV off on average (13% of the gap). That passed our check. Against 9 measured levels in insulators, which are less surely assigned, HSE06 gave a value for 7, and was 0.54 eV off on average (8% of the insulator's calculated gap), mostly too low. That missed our marks, but beat predicting no change between like cases. Against 36 measured valence offsets at insulators, HSE06 was 0.73 eV off on average (36% of their size), mostly too low. That missed our marks, but beat predicting no change between like cases. HSE06's isotropic hyperfine couplings were a median of 22% from 9 measured ones. That missed our marks, but beat predicting no change between like cases. A 4×4 k-mesh moved r²SCAN's formation energies of seven defects by up to 0.03 eV (about 1%) in a stack on Si that is 12 Å wide, and a Si vacancy's by 0.18 eV (about 5%) in one of 11 Å. The search for forms had one round unless the method says two, and it can miss a lower one, above all in a glass. After one round, a harder search put some charge over 0.1 eV lower in r²SCAN in 18 of 70 random defects, by 0.55 eV on average (19% of those formation energies) and up to 1.3. After two, a third round did so in 8 of 50 others, by 0.47 eV on average (23% of those formation energies) and up to 1.0. A state with fewer than two unpaired electrons had our DFT code's light search for lower electronic states, and its standard one lowered none of 180 such states. In 139 defects, VASP's r²SCAN levels on the same structures differed by 0.02 eV on average (0.8% of the first layer's HSE06 gap). In 73 cases drawn at random, a wider search from another seed found a passivated form over 0.1 eV lower in r²SCAN for 21, by up to 3.44 eV (74% of its binding energy). In 69 cases, VASP's r²SCAN binding energy on the same structures differed by 0.03 eV on average (0.5%).", "notes": ["In each charge the search preferred forms in which each group stays whole. One with other bonds can be lower.", "Bare: At a level outside the gap of Si₀.₇₅Ge₀.₂₅, one of the two charges would in time give its carrier to those bands. It stays at the defect here, since this thin cell's gap is wider or its own atoms hold it.", "With the passivant: No other charge was run, as no form had an orbital at the defect that could take one in that range. This cell can't show a shallow level."], "conventions": "Edges, levels and orbitals count from each functional's own valence edge of Si₀.₇₅Ge₀.₂₅, where that layer comes nearest to the bare defect. A built-in field makes that edge vary with depth, which moves any energy that changes the charge. A binding energy is what it takes to remove the passivant, and a reaction energy is negative where passivation gives energy off. An energy at an edge or at mid-gap has the Fermi level there in Si₀.₇₅Ge₀.₂₅, and each defect in its lowest held charge. Atoms keep their numbers in the clean stack, added ones follow those, and z runs across the layers. Each near atom is at its periodic image nearest the defect, so a bond may cross the cell's edge. An IAO charge is an atom's charge in our DFT code's intrinsic atomic orbitals.", "band_edges_eV": {"HSE06": {"Si₀.₇₅Ge₀.₂₅": {"valence": 0.0, "conduction": 0.91}, "amorphous SiO₂": {"valence": -3.74, "conduction": 3.73}}, "HISS": {"Si₀.₇₅Ge₀.₂₅": {"valence": 0.0, "conduction": 1.17}, "amorphous SiO₂": {"valence": -4.26, "conduction": 4.28}}, "TASK": {"Si₀.₇₅Ge₀.₂₅": {"valence": 0.0, "conduction": 0.84}, "amorphous SiO₂": {"valence": -3.56, "conduction": 4.93}}, "r²SCAN": {"Si₀.₇₅Ge₀.₂₅": {"valence": 0.0, "conduction": 0.57}, "amorphous SiO₂": {"valence": -3.14, "conduction": 3.22}}, "G₀W₀ from HSE06, in the bulk crystal, on HSE06's scale, with no like correction to the defect's levels": {"known_error": "G₀W₀'s edges aren't shown to be better than the hybrids'. It has no vertex terms or vibrations, its gap of Si is 1.41 eV, or 26% over the 1.12 measured at room temperature, and a start from r²SCAN made seven crystals' gaps 6 to 15% narrower.", "Si₀.₇₅Ge₀.₂₅": {"valence": -0.55, "conduction": 0.63}}}, "binding_energy_eV": {"against a free NH radical": {"with both in charge 0": {"HSE06": 4.65, "HISS": 4.7, "r²SCAN": 4.8}, "at the valence edge": {"HSE06": 4.65, "HISS": 4.7, "r²SCAN": 4.8}, "at mid-gap": {"HSE06": 4.65, "HISS": 4.7, "r²SCAN": 4.8}, "at the conduction edge": {"HSE06": 4.65, "HISS": 4.7, "r²SCAN": 4.8}}}, "reaction_energy_at_mid-gap_eV": {"exchanging atoms with N₂ molecules and H₂ molecules": {"HSE06": -1.18, "HISS": -1.4, "r²SCAN": -1.34}, "from NH₃, giving off H₂": {"HSE06": -0.07, "HISS": -0.17, "r²SCAN": -0.35}}, "effect on the gap of Si₀.₇₅Ge₀.₂₅": {"bare, it is neutral across the gap; with the passivant, it is neutral across the gap": ["HSE06", "HISS", "r²SCAN"]}, "lowest_held_charges_as_the_Fermi_level_rises_through_that_gap": {"bare": {"HSE06": ["0"], "HISS": ["0"], "TASK": ["0"], "r²SCAN": ["0"]}, "passivated": {"HSE06": ["0"], "HISS": ["0"], "r²SCAN": ["0"]}}, "charge_transition_levels_eV": {"bare": {"+2/+1, which are never the lowest together in HSE06": {"HSE06": -0.3, "HISS": -0.19, "TASK": -0.76, "r²SCAN": -0.55}, "+2/0": {"HSE06": -0.71, "HISS": -0.61, "TASK": -1.23, "r²SCAN": -0.93}, "+1/0, which are never the lowest together in HSE06": {"HSE06": -1.12, "HISS": -1.02, "TASK": -1.71, "r²SCAN": -1.32}}, "passivated": "No deep level was found."}, "agreement_of_the_functionals": {"spread_of_the_binding_energy_at_mid-gap": "0.15 eV, or 3% of HSE06's binding energy", "all_give_the_reaction_with_the_elements_one_sign": true, "all_give_one_effect_on_the_gap": true}, "bare_at_mid-gap_in_HSE06": [{"charge": "0", "net_spin_moment_mu_B": 0, "atoms": [{"atom": "Si89", "bonds_angstrom": {"O107": 1.637, "Si83": 2.313, "Si104": 2.333, "Si86": 2.338}, "bond_angles_degrees": [101.9, 103.6, 106.2, 111.6, 112.7, 119.8], "iao_charge": 0.47, "iao_charge_in_the_clean_stack": 0.47}, {"atom": "Si104", "bonds_angstrom": {"O196": 1.64, "O144": 1.649, "Si96": 2.308, "Si89": 2.333}, "bond_angles_degrees": [104.4, 107.1, 107.2, 108.5, 109.8, 119.6], "iao_charge": 1.03, "iao_charge_in_the_clean_stack": 1.03}], "distances_across_the_defect_angstrom": {"Si89–Si104": 2.33}, "largest_move_of_a_host_atom_angstrom": {"within 5 Å": 0.0, "beyond": 0.01}, "included_correction_for_periodic_images_eV": 0.0}], "passivated_in_HSE06": [{"charge": "0", "net_spin_moment_mu_B": 0, "atoms": [{"atom": "N209", "bonds_angstrom": {"H210": 1.012, "Si104": 1.677, "Si89": 1.709}, "bond_angles_degrees": [111.3, 116.6, 127.0], "iao_charge": -1.04}, {"atom": "H210", "bonds_angstrom": {"N209": 1.012}, "iao_charge": 0.31}, {"atom": "Si89", "bonds_angstrom": {"O107": 1.638, "N209": 1.709, "Si83": 2.28, "Si86": 2.334}, "bond_angles_degrees": [100.1, 100.2, 105.4, 110.5, 115.7, 123.2], "iao_charge": 0.94, "iao_charge_in_the_clean_stack": 0.47}, {"atom": "Si104", "bonds_angstrom": {"O196": 1.64, "O144": 1.64, "N209": 1.677, "Si96": 2.295}, "bond_angles_degrees": [102.9, 108.1, 109.3, 109.9, 111.4, 114.9], "iao_charge": 1.38, "iao_charge_in_the_clean_stack": 1.03}], "distances_across_the_defect_angstrom": {"Si89–Si104": 3.03}, "new_bonds_angstrom": {"Si89–N209": 1.71, "Si104–N209": 1.68, "N209–H210": 1.01}, "broken_bonds_angstrom": {"Si89–Si104": 3.03}, "largest_move_of_a_host_atom_angstrom": {"within 5 Å": 0.65, "beyond": 0.14}, "included_correction_for_periodic_images_eV": 0.0, "near_atoms_angstrom": {"N209": [0.1, -0.15, 0.04], "H210": [0.83, -0.09, 0.74], "Si89": [0.5, 0.76, -1.36], "Si104": [-1.44, -0.53, 0.58], "O107": [1.41, 1.95, -0.68], "O196": [-1.14, -1.37, 1.96], "O144": [-2.38, 0.77, 0.94], "O197": [0.62, 2.02, 1.93], "Si97": [1.06, 2.88, 0.63], "Si96": [-2.43, -1.88, -0.97], "Si83": [1.81, -0.62, -2.62], "O190": [1.16, -2.8, 1.57], "Si86": [-1.05, 2.04, -2.54], "H106": [3.28, 0.39, 1.0], "Si131": [-0.15, -2.56, 2.48], "Si92": [3.03, -1.94, -1.13], "Si101": [-3.4, 1.91, 0.36], "Si99": [1.96, -3.47, 0.31], "Si138": [0.29, 1.97, 3.51], "O192": [0.94, 0.58, 4.07], "Si100": [4.21, -0.53, 0.29], "Ge103": [-3.72, -3.0, 0.72], "Si74": [3.21, 0.85, -3.77]}}], "hydrogen's_vibrations_in_r²SCAN": {"charge": "0", "stretches_with_only_that_bond's_atoms_moving_per_cm": [{"bond": "N209–H210", "length_angstrom": 1.014, "with_H": {"harmonic": 3507, "anharmonic_fundamental": 3356}, "with_D": {"harmonic": 2563, "anharmonic_fundamental": 2482}}]}, "run_times": ["r²SCAN relaxation in our DFT code, 16 runs (208 atoms): 37 to 334 s each on 16 vCPUs (AMD EPYC, Intel Xeon).", "search of the defect's forms with the learned potential PET-MAD, 4 runs (208 to 210 atoms): 306 to 392 s each on 16 vCPUs (AMD EPYC).", "r²SCAN single point with a search for lower states in our DFT code, 7 runs (208 atoms): 97 to 326 s each on 16 vCPUs (AMD EPYC, Intel Xeon).", "r²SCAN rough single points on the proposed forms in our DFT code, 5 runs (208 to 210 atoms): 29 to 87 s each on 16 vCPUs (AMD EPYC, Intel Xeon, Intel Xeon 6975P-C).", "relaxations with a learned potential, and not DFT, 8 runs (208 to 210 atoms): 5 to 13 s each on one shared H100.", "HSE06 relaxation in our DFT code, 2 runs (208 atoms): 221 to 522 s each on 16 vCPUs (AMD EPYC, Intel Xeon).", "HSE06 single point with a search for lower states in our DFT code, 2 runs (208 to 210 atoms): 31 to 34 s each on one H100.", "HSE06 relaxation in our DFT code, 3 runs (208 atoms): 15 to 25 s each on one H200.", "HSE06 single point with a search for lower states in our DFT code, 3 runs (208 atoms): 27 to 33 s each on one H200.", "HISS single point with a search for lower states in our DFT code, 4 runs (208 atoms): 42 to 58 s each on one H200.", "TASK single point with a search for lower states in our DFT code, 4 runs (208 atoms): 90 to 202 s each on 16 vCPUs (AMD EPYC, Intel Xeon).", "r²SCAN relaxation in our DFT code, 5 runs (210 atoms): 11 to 19 s each on one H100.", "r²SCAN single point with a search for lower states in our DFT code (210 atoms): 11 s on one H100.", "HSE06 relaxation in our DFT code (210 atoms): 16 s on one H100.", "HISS single point with a search for lower states in our DFT code (210 atoms): 45 s on one H100.", "r²SCAN displacements of hydrogen in our DFT code (210 atoms): 288 s on 16 vCPUs (AMD EPYC 9755)."]}